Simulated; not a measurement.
{"subject": "Diffusion of F along the coincidence interface of Cu(111) with Ta-terminated WC-type TaN(0001)", "series": ["Solutes and the host's own atoms diffusing along the coincidence interface of Cu(111) with Ta-terminated WC-type TaN(0001), in which the moving element changes", "Diffusion of F along interfaces of Cu (fcc), in which the liner or cap changes"], "method": "Plane-wave PAW r²SCAN, at a cutoff of 570 eV, with no spin–orbit coupling, zero-point energy, tunnelling or entropy. The periodic cell has 147 sites and one defect, 8.8 Å from its images. Its size is fixed, as are the atoms at its second interface, 14.7 Å away through the Cu and 11.0 Å on the other side. The perfect crystal's cell has 108 sites, and meshes that are about as dense. A learned potential proposed the defect's forms and the hops between them, some of several atoms at once, from 4.5 Å into the Cu, where heights are negative, to 1.0 Å beyond the interface. The guest wasn't tried on the sites of the TaN or inside that, where it may lie lower. An optimiser of ours then relaxed on r²SCAN's forces the forms that might be lowest, and the forms and saddles of the lowest routes, aiming at 0.03 eV/Å, on 6 k-points and with a Gaussian smearing of 0.25 eV. Those runs had no spin. It passed by those of the host's hops that the potential, corrected by the case's DFT results, put about 0.3 eV or more under their route's top. Hops in which atoms pass from site to site in a ring round the cell were left out. Each relaxed hop was traced from end to end, in steps that move no atom by more than about 1 Å, so a short one may have no points but its ends and its top. No frequencies were calculated. Each energy is a single point on 33 k-points, with a search for lower electronic states, extrapolated from a smearing of 0.15 eV. There the program solves a few k-points and interpolates to the rest, and the search's trials take a coarser mesh. The other methods are such single points on r²SCAN's deciding structures, on 33 k-points, scaled to their own volume of Cu: PBEsol (510 eV, lengths × 0.9964) and RPBE (510 eV, lengths × 1.0269). Lengths, charges and moments are r²SCAN's. A route is a chain of hops that carries F on without end, at least partly along the named direction, and its migration barrier is its highest point over that defect's lowest form. A guest and its vacancy or extra atom travel together, within about half the cell's width, so routes on which they part are left out. Each activation energy counts from the lowest state in its own cell, so where the interface binds the mover it can have a higher one than the crystal and still carry more. An activation energy adds the cost of forming that defect from the lowest state of F in the same cell, with the host's atoms taken from or given to the perfect crystal.", "known_errors": "In random cases without a gap, a second search, twice as hard and on another potential, changed the easiest direction's value by 0.03 eV on average (2% of the mean value), and by over 0.1 eV in 4 of 32, and the other direction's by 0.02 eV on average (1% of the mean value), and by over 0.1 eV in 3 of 32. In tests, mostly of metals' grain boundaries, a new search in a cell of about twice the area changed the easiest direction's value by 0.15 eV on average (8% of the mean value), and by over 0.1 eV in 7 of 12, and the other direction's by 0.13 eV on average (6% of the mean value), and by over 0.1 eV in 3 of 11. One ordered boundary or interface at 0 K isn't a real one, which is more disordered and has many routes.", "lab_check": "This sort missed its lab check, of activation energies along wires' interfaces. Differences between liners or caps were off by 0.39 eV, or 128% of their measured size. Real liners and caps are often amorphous, and ours are crystals.", "clean_interface": {"method": "r²SCAN", "surface_cells_of_wire_and_partner": [4, 3], "angle_between_their_shortest_lattice_vectors_deg": 30.0, "wire_strain_percent": 0, "partner_principal_strains_percent": [-0.6, -0.6], "wire_thickness_A": 14.7, "partner_thickness_A": 11.0, "wire_atoms_in_a_full_layer": 12, "wire_atoms_added_at_the_interface": 0, "wires_outer_layers": [{"atoms": 12, "spacing_from_the_partners_first_layer_A": 2.31}], "pairs_across_the_interface": {"Cu-N": {"shortest_A": 3.84}, "Cu-Ta": {"shortest_A": 2.54, "within_3.62_A": {"pairs_per_nm2": 54.2, "mean_A": 2.9}}}, "work_of_separation_J_m2": 3.86, "work_of_parting_one_layer_within_the_wire_J_m2": 3.1, "found_by": "learned potentials' searches over translations and the number of the wire's atoms, with the lowest forms relaxed in r²SCAN. The orientation and termination were chosen, and the interface was kept sharp."}, "doubts": ["Some of these results are doubtful; see the notes after them."], "in_the_perfect_crystal": [{"defect": "F on a site", "searched": {"PET-MAD": {"starts": 5, "forms": 1}, "r²SCAN": {"forms": 1}}, "forms": [{"form": "A", "F": {"neighbours_A": {"Cu": [2.23, 2.36, 2.4, 2.41, 2.45, 2.55, 2.61, 2.7, 2.73, 2.75, 2.78, 2.89]}, "next_atom_beyond_those_A": 3.32, "Voronoi_volume_A3": 11.7, "from_the_nearest_Cu_site_A": 0.36, "Bader_charge_e": -0.75}, "over_the_lowest_form_eV": {"r²SCAN": 0.0}}], "lowest_form_over_the_lowest_state_of_F_here_eV": {"r²SCAN": 0.0, "PBEsol": 0.0, "RPBE": 0.0}}, {"defect": "F in place of Cu, with one Cu vacancy", "searched": {"PET-MAD": {"starts": 20, "forms": 7, "paths": 67}, "r²SCAN": {"forms": 2, "paths": 1, "further_tops_looked_at": 2}}, "forms": [{"form": "A", "F": {"neighbours_A": {"Cu": [2.17, 2.17, 2.18, 2.18]}, "next_atom_beyond_those_A": 2.86, "Voronoi_volume_A3": 13.8, "from_the_nearest_Cu_site_A": 1.26, "Bader_charge_e": -0.76}, "emptiest_Cu_site_before_it_was_emptied": {"neighbours_A": {"Cu": [2.53, 2.53, 2.53, 2.53, 2.53, 2.53, 2.53, 2.53, 2.53, 2.53, 2.53, 2.53]}, "next_atom_beyond_those_A": 3.58, "Voronoi_volume_A3": 11.4}, "nearest_atom_to_that_site_now_A": 1.27, "F_to_that_A": 1.27, "over_the_lowest_form_eV": {"r²SCAN": 0.0}}, {"form": "B", "F": {"neighbours_A": {"Cu": [2.22, 2.24, 2.35, 2.46, 2.48, 2.57, 2.65, 2.69, 2.7]}, "next_atom_beyond_those_A": 2.8, "Voronoi_volume_A3": 11.7, "from_the_nearest_Cu_site_A": 0.42, "Bader_charge_e": -0.76}, "emptiest_Cu_site_before_it_was_emptied": {"neighbours_A": {"Cu": [2.53, 2.53, 2.53, 2.53, 2.53, 2.53, 2.53, 2.53, 2.53, 2.53, 2.53, 2.53]}, "next_atom_beyond_those_A": 3.58, "Voronoi_volume_A3": 11.4}, "nearest_atom_to_that_site_now_A": 2.46, "F_to_that_A": 4.62, "over_the_lowest_form_eV": {"r²SCAN": 0.69}}], "lowest_form_over_the_lowest_state_of_F_here_eV": {"r²SCAN": 0.45, "PBEsol": 0.59, "RPBE": 0.4}, "main_hops": [{"hop": 1, "between_forms": ["A", "B"], "atoms_that_move_A": [["Cu", 2.44], ["F", 1.36]], "F_at_the_top": {"neighbours_A": {"Cu": [2.08, 2.16, 2.25, 2.45, 2.47, 2.63]}, "next_atom_beyond_those_A": 2.83, "Voronoi_volume_A3": 12.4, "Bader_charge_e": -0.76}, "top_over_its_two_ends_eV": {"r²SCAN": [1.04, 0.35]}, "top_over_the_lowest_form_eV": {"r²SCAN": 1.04}}], "lowest_route_in_any_direction": {"hops_in_a_repeat": 6, "repeat_A": 2.53, "highest_hop": 1, "migration_barrier_eV": {"r²SCAN": 1.04, "PBEsol": 1.06, "RPBE": 0.91}}}, {"defect": "F as an interstitial", "searched": {"PET-MAD": {"starts": 23, "forms": 2, "paths": 8}, "r²SCAN": {"forms": 2, "paths": 1}}, "forms": [{"form": "A", "F": {"neighbours_A": {"Cu": [2.05, 2.06, 2.06, 2.06, 2.06, 2.06]}, "next_atom_beyond_those_A": 3.12, "Voronoi_volume_A3": 8.6, "Bader_charge_e": -0.8}, "over_the_lowest_form_eV": {"r²SCAN": 0.0}}, {"form": "B", "F": {"neighbours_A": {"Cu": [1.92, 1.92, 1.93, 1.93]}, "next_atom_beyond_those_A": 2.99, "Voronoi_volume_A3": 9.8, "Bader_charge_e": -0.76}, "over_the_lowest_form_eV": {"r²SCAN": 0.01}}], "lowest_form_over_the_lowest_state_of_F_here_eV": {"r²SCAN": 0.9, "PBEsol": 1.0, "RPBE": 0.87}, "main_hops": [{"hop": 1, "between_forms": ["B", "A"], "atoms_that_move_A": [["F", 1.56]], "F_at_the_top": {"neighbours_A": {"Cu": [1.91, 1.92, 1.92]}, "next_atom_beyond_those_A": 2.33, "Voronoi_volume_A3": 9.3, "Bader_charge_e": -0.78}, "top_over_its_two_ends_eV": {"r²SCAN": [0.2, 0.21]}, "top_over_the_lowest_form_eV": {"r²SCAN": 0.21}}], "lowest_route_in_any_direction": {"hops_in_a_repeat": 2, "repeat_A": 2.53, "highest_hop": 1, "migration_barrier_eV": {"r²SCAN": 0.21, "PBEsol": 0.21, "RPBE": 0.16}}}], "at_the_interface": [{"defect": "F on a site", "searched": {"PET-MAD": {"starts": 20, "forms": 5}, "r²SCAN": {"forms": 3}}, "forms": [{"form": "A", "F": {"height_A": -0.11, "neighbours_A": {"Ta": [2.06, 2.19, 2.2], "Cu": [2.22]}, "next_atom_beyond_those_A": 2.69, "Voronoi_volume_A3": 12.8, "from_the_nearest_Cu_site_A": 1.19, "Bader_charge_e": -0.8}, "over_the_lowest_form_eV": {"r²SCAN": 0.0}}], "lowest_form_over_the_lowest_state_of_F_here_eV": {"r²SCAN": 0.0, "PBEsol": 0.0, "RPBE": 0.02}}, {"defect": "F in place of Cu, with one Cu vacancy", "searched": {"PET-MAD": {"starts": 96, "forms": 53, "paths": 77}, "r²SCAN": {"forms": 6, "paths": 7, "further_tops_looked_at": 1}}, "forms": [{"form": "A", "F": {"height_A": -0.14, "neighbours_A": {"Ta": [2.15, 2.15, 2.16]}, "next_atom_beyond_those_A": 2.68, "Voronoi_volume_A3": 15.0, "from_the_nearest_Cu_site_A": 1.24, "Bader_charge_e": -0.78}, "emptiest_Cu_site_before_it_was_emptied": {"height_A": -1.12, "neighbours_A": {"Cu": [2.36, 2.36, 2.36, 2.57, 2.57, 2.57, 2.7, 2.7, 2.7], "Ta": [2.82, 2.82, 2.82]}, "next_atom_beyond_those_A": 3.6, "Voronoi_volume_A3": 12.3}, "nearest_atom_to_that_site_now_A": 1.91, "F_to_that_A": 1.91, "over_the_lowest_form_eV": {"r²SCAN": 0.0}}, {"form": "B", "F": {"height_A": -0.2, "neighbours_A": {"Ta": [2.1, 2.17, 2.24], "Cu": [2.38]}, "next_atom_beyond_those_A": 2.77, "Voronoi_volume_A3": 14.1, "from_the_nearest_Cu_site_A": 1.11, "Bader_charge_e": -0.8}, "emptiest_Cu_site_before_it_was_emptied": {"height_A": -1.12, "neighbours_A": {"Cu": [2.36, 2.36, 2.36, 2.57, 2.57, 2.57, 2.7, 2.7, 2.7], "Ta": [2.82, 2.82, 2.82]}, "next_atom_beyond_those_A": 3.6, "Voronoi_volume_A3": 12.3}, "nearest_atom_to_that_site_now_A": 1.39, "F_to_that_A": 4.46, "host_atoms_well_off_their_sites": 2, "over_the_lowest_form_eV": {"r²SCAN": 0.16}}, {"form": "C", "F": {"height_A": -1.04, "neighbours_A": {"Ta": [2.02], "Cu": [2.5, 2.53, 2.54, 2.56, 2.59, 2.62, 2.71, 2.72, 2.76]}, "next_atom_beyond_those_A": 3.52, "Voronoi_volume_A3": 12.3, "from_the_nearest_Cu_site_A": 0.8, "Bader_charge_e": -0.79}, "emptiest_Cu_site_before_it_was_emptied": {"height_A": -1.16, "neighbours_A": {"Cu": [2.36, 2.48, 2.54, 2.54, 2.54, 2.55, 2.55, 2.61, 2.7], "Ta": [2.54]}, "next_atom_beyond_those_A": 3.12, "Voronoi_volume_A3": 12.6}, "nearest_atom_to_that_site_now_A": 1.65, "F_to_that_A": 4.7, "over_the_lowest_form_eV": {"r²SCAN": 0.67}}], "lowest_form_over_the_lowest_state_of_F_here_eV": {"r²SCAN": 0.0, "PBEsol": 0.08, "RPBE": 0.0}, "main_hops": [{"hop": 1, "between_forms": ["A", "one that isn't listed"], "atoms_that_move_A": [["Cu", 2.15], ["F", 1.66], ["Cu", 1.61], ["Cu", 1.2], ["Cu", 0.85], ["Cu", 0.81]], "F_at_the_top": {"height_A": -0.11, "neighbours_A": {"Cu": [2.0], "Ta": [2.09, 2.18, 2.19]}, "next_atom_beyond_those_A": 2.72, "Voronoi_volume_A3": 12.0, "Bader_charge_e": -0.81}, "top_over_the_lowest_form_eV": {"r²SCAN": 0.99}}, {"hop": 2, "between_forms": ["A", "one that isn't listed"], "atoms_that_move_A": [["Cu", 3.05], ["F", 1.58], ["Cu", 1.2]], "F_at_the_top": {"height_A": -0.51, "neighbours_A": {"Cu": [2.15], "Ta": [2.18, 2.18]}, "next_atom_beyond_those_A": 2.68, "Voronoi_volume_A3": 14.4, "Bader_charge_e": -0.81}, "top_over_the_lowest_form_eV": {"r²SCAN": 1.04}}, {"hop": 3, "between_forms": ["B", "C"], "atoms_that_move_A": [["F", 1.96], ["Cu", 1.95], ["Cu", 0.81]], "F_at_the_top": {"height_A": -0.68, "neighbours_A": {"Ta": [2.04, 2.61], "Cu": [2.33, 2.44, 2.46, 2.59]}, "next_atom_beyond_those_A": 2.83, "Voronoi_volume_A3": 13.2, "Bader_charge_e": -0.79}, "top_over_its_two_ends_eV": {"r²SCAN": [0.9, 0.39]}, "top_over_the_lowest_form_eV": {"r²SCAN": 1.06}}], "lowest_route_along_[-101]": {"hops_in_a_repeat": 7, "repeat_A": {"[-101]": 2.53, "[1-21]": 4.38}, "highest_hop": 3, "migration_barrier_eV": {"r²SCAN": 1.06, "PBEsol": 0.96, "RPBE": 0.9}}, "lowest_route_along_[1-21]": {"hops_in_a_repeat": 7, "repeat_A": {"[-101]": 2.53, "[1-21]": 4.38}, "highest_hop": 3, "migration_barrier_eV": {"r²SCAN": 1.06, "PBEsol": 0.96, "RPBE": 0.9}}}, {"defect": "F as an interstitial", "searched": {"PET-MAD": {"starts": 66, "forms": 17, "paths": 156}, "r²SCAN": {"forms": 4, "paths": 4, "further_tops_looked_at": 1}}, "forms": [{"form": "A", "F": {"height_A": 0.05, "neighbours_A": {"Cu": [2.07, 2.22], "Ta": [2.09, 2.09, 2.12]}, "next_atom_beyond_those_A": 2.56, "Voronoi_volume_A3": 10.2, "Bader_charge_e": -0.82}, "atoms_between_sites": ["Cu", "F"], "host_atoms_well_off_their_sites": 1, "over_the_lowest_form_eV": {"r²SCAN": 0.0}}, {"form": "B", "F": {"height_A": 0.42, "neighbours_A": {"Ta": [2.05, 2.05, 2.05]}, "next_atom_beyond_those_A": 2.4, "Voronoi_volume_A3": 10.7, "Bader_charge_e": -0.84}, "over_the_lowest_form_eV": {"r²SCAN": 0.24}}, {"form": "C", "F": {"height_A": 0.42, "neighbours_A": {"Ta": [2.05, 2.05, 2.05]}, "next_atom_beyond_those_A": 2.4, "Voronoi_volume_A3": 10.7, "Bader_charge_e": -0.84}, "over_the_lowest_form_eV": {"r²SCAN": 0.28}}], "main_hops": [{"hop": 1, "between_forms": ["A", "C"], "atoms_that_move_A": [["F", 1.7]], "F_at_the_top": {"height_A": -0.33, "neighbours_A": {"Ta": [2.14, 2.21, 2.53], "Cu": [2.16, 2.34, 2.42, 2.54]}, "next_atom_beyond_those_A": 2.8, "Voronoi_volume_A3": 11.1, "Bader_charge_e": -0.82}, "top_over_its_two_ends_eV": {"r²SCAN": [0.65, 0.37]}, "top_over_the_lowest_form_eV": {"r²SCAN": 0.65}}, {"hop": 2, "between_forms": ["B", "A"], "atoms_that_move_A": [["F", 1.77]], "F_at_the_top": {"height_A": -0.33, "neighbours_A": {"Cu": [2.05, 2.12, 2.37, 2.55], "Ta": [2.15, 2.16]}, "next_atom_beyond_those_A": 2.71, "Voronoi_volume_A3": 10.7, "Bader_charge_e": -0.82}, "top_over_its_two_ends_eV": {"r²SCAN": [0.48, 0.72]}, "top_over_the_lowest_form_eV": {"r²SCAN": 0.72}}], "lowest_route_along_[-101]": {"hops_in_a_repeat": 4, "repeat_A": {"[-101]": 5.06, "[1-21]": 0.0}, "highest_hop": 2, "migration_barrier_eV": {"r²SCAN": 0.72, "PBEsol": 0.56, "RPBE": 0.59}}, "lowest_route_along_[1-21]": {"hops_in_a_repeat": 4, "repeat_A": {"[-101]": 2.53, "[1-21]": 4.38}, "highest_hop": 2, "migration_barrier_eV": {"r²SCAN": 0.72, "PBEsol": 0.56, "RPBE": 0.59}}}], "result": {"in the perfect crystal": {"carried_in_r²SCAN_by": "F as an interstitial", "activation_energy_eV": {"r²SCAN": 1.11, "PBEsol": 1.21, "RPBE": 1.04}}, "along [-101]": {"carried_in_r²SCAN_by": "F in place of Cu, with one Cu vacancy", "activation_energy_eV": {"r²SCAN": 1.06, "PBEsol": 1.05, "RPBE": 0.9}}, "along [1-21]": {"carried_in_r²SCAN_by": "F in place of Cu, with one Cu vacancy", "activation_energy_eV": {"r²SCAN": 1.06, "PBEsol": 1.05, "RPBE": 0.9}}, "segregation_energy_eV_negative_if_bound": {"r²SCAN": -1.12, "PBEsol": -1.04, "RPBE": -1.0}, "easiest_top_over_the_lowest_state_in_the_perfect_crystal_eV": {"r²SCAN": -0.06, "PBEsol": 0.01, "RPBE": -0.11}, "easiest_direction_less_the_perfect_crystal_eV": {"r²SCAN": -0.04, "PBEsol": -0.16, "RPBE": -0.14}, "agreement": "In PBEsol and RPBE the activation energy is lower along the interface. In r²SCAN the difference is within 0.05 eV of zero. They span 0.12 eV, or 75% of the largest.", "with_the_segregation_energy_counted": {"about": "That difference plus the segregation energy is the change in the activation energy of the flux of F, while it's dilute and in equilibrium with the perfect crystal. A strongly bound one soon fills its sites, and then gains less.", "easiest_direction_less_the_perfect_crystal_eV": {"r²SCAN": -1.17, "PBEsol": -1.2, "RPBE": -1.14}, "agreement": "The methods agree on the sign. In r²SCAN, PBEsol and RPBE that flux has a lower activation energy along the interface. They span 0.06 eV, or 5% of the largest."}, "log10_rates": {"about": "The common logarithm of (kT/h) exp(−E/kT), per second, with that activation energy as E. The prefactor is assumed, and entropies and correlation are left out, so it may be off by a few powers of ten.", "at_100_C": {"easiest direction": {"r²SCAN": -1.4, "PBEsol": -1.3, "RPBE": 0.7, "spread": 2.1}, "perfect crystal": {"r²SCAN": -2.1, "PBEsol": -3.5, "RPBE": -1.2, "spread": 2.3}}, "at_400_C": {"easiest direction": {"r²SCAN": 5.2, "PBEsol": 5.3, "RPBE": 6.4, "spread": 1.2}, "perfect crystal": {"r²SCAN": 4.8, "PBEsol": 4.1, "RPBE": 5.4, "spread": 1.3}}}}, "structures": {"of": "F in place of Cu, with one Cu vacancy, at the interface, relaxed in r²SCAN", "cell_A": [[7.5849, 4.3791, 0.0], [-7.5849, 4.3791, 0.0], [0.0, 0.0, 25.7241]], "interface_at_z_A": 12.86, "symbols": "N N N Ta Ta Ta N N N Ta Ta Ta N N N Ta Ta Ta Cu Cu Cu Cu Cu Cu Cu Cu Cu Cu Cu Cu Ta Ta Ta N N N Ta Ta Ta N N N Ta Ta Ta Ta Ta Ta N N N Ta Ta Ta N N N Ta Ta Ta Ta Ta Ta N N N Ta Ta Ta N N N Ta Ta Ta Cu Cu Cu Cu Cu Cu Cu Cu Cu Cu Cu Cu Cu Cu Cu Cu Cu Cu Cu Cu Cu Cu Cu Cu Cu Cu Cu Cu Cu Cu Cu Cu Cu Cu Cu Cu Cu Cu Cu Cu Cu Cu Cu Cu Cu Cu Cu Cu Cu Cu Cu Cu Cu Cu Cu Cu Cu Cu Cu Cu Cu Cu Cu Cu Cu Cu Cu Cu Cu Cu F", "lowest_form_A": [[2.48, 4.38, 21.23], [2.49, 1.46, 21.23], [-0.05, 2.93, 21.23], [1.62, 0.02, 22.7], [4.19, 1.46, 22.7], [1.63, 2.9, 22.7], [-0.05, 8.76, 21.23], [-0.04, 5.84, 21.23], [-2.58, 7.31, 21.23], [-0.9, 4.4, 22.7], [1.66, 5.84, 22.7], [-0.9, 7.28, 22.7], [5.01, 8.76, 21.23], [5.01, 5.84, 21.23], [2.48, 7.31, 21.23], [4.15, 4.4, 22.7], [6.72, 5.84, 22.7], [4.15, 7.28, 22.7], [0.8, 1.46, 24.98], [-0.38, 3.5, 25.01], [2.15, 3.8, 25.01], [3.15, 1.46, 25.01], [-1.73, 5.84, 24.98], [-2.91, 7.88, 25.01], [-0.38, 8.18, 25.01], [0.62, 5.84, 25.01], [3.32, 5.84, 24.98], [2.14, 7.88, 25.01], [4.68, 8.18, 25.01], [5.68, 5.84, 25.01], [1.59, -0.01, 14.05], [4.18, 1.46, 13.98], [1.6, 2.94, 14.04], [2.46, 4.37, 15.48], [2.47, 1.46, 15.46], [-0.06, 2.93, 15.48], [1.63, 0.0, 16.91], [4.16, 1.46, 16.9], [1.63, 2.92, 16.91], [5.0, 0.0, 18.35], [2.48, 1.46, 18.35], [-0.06, 2.92, 18.35], [1.64, 0.0, 19.8], [4.16, 1.46, 19.8], [1.64, 2.92, 19.8], [-0.91, 4.39, 13.98], [1.66, 5.84, 14.0], [-0.91, 7.29, 13.99], [-0.06, 8.75, 15.48], [-0.06, 5.84, 15.47], [-2.59, 7.29, 15.46], [-0.9, 4.38, 16.9], [1.62, 5.84, 16.91], [-0.9, 7.3, 16.9], [2.47, 4.38, 18.36], [-0.06, 5.84, 18.35], [-2.58, 7.3, 18.35], [-0.89, 4.38, 19.8], [1.63, 5.84, 19.8], [-0.89, 7.3, 19.8], [4.14, 4.4, 14.02], [6.68, 5.84, 14.01], [4.14, 7.29, 14.02], [5.0, 8.77, 15.46], [5.0, 5.84, 15.48], [2.46, 7.31, 15.48], [4.16, 4.38, 16.9], [6.68, 5.84, 16.9], [4.16, 7.3, 16.91], [7.53, 4.38, 18.35], [5.0, 5.84, 18.35], [2.47, 7.3, 18.36], [4.16, 4.38, 19.8], [6.69, 5.84, 19.8], [4.16, 7.3, 19.8], [2.07, 0.7, 1.38], [0.86, 2.92, 1.37], [3.35, 2.92, 1.37], [4.61, 0.77, 1.38], [3.38, 0.0, 3.45], [2.12, 2.18, 3.46], [-0.41, 2.2, 3.45], [0.84, 0.0, 3.45], [0.88, 1.46, 5.53], [-0.38, 3.65, 5.52], [2.14, 3.65, 5.53], [3.41, 1.46, 5.54], [2.18, 0.74, 7.63], [0.92, 2.92, 7.61], [3.43, 2.92, 7.61], [4.7, 0.71, 7.61], [3.46, 0.0, 9.74], [2.19, 2.22, 9.76], [-0.31, 2.15, 9.63], [0.98, -0.0, 9.67], [2.29, 4.02, 11.79], [-0.05, 3.29, 11.8], [-0.46, 5.08, 1.38], [-1.66, 7.29, 1.37], [0.82, 7.3, 1.37], [2.08, 5.15, 1.37], [0.85, 4.38, 3.44], [-0.41, 6.56, 3.45], [-2.94, 6.58, 3.45], [-1.68, 4.38, 3.45], [-1.65, 5.83, 5.52], [-2.92, 8.03, 5.52], [-0.39, 8.03, 5.51], [0.88, 5.84, 5.51], [-0.34, 5.12, 7.59], [-1.64, 7.3, 7.57], [0.9, 7.3, 7.59], [2.17, 5.11, 7.59], [0.93, 4.37, 9.69], [-0.39, 6.62, 9.65], [-2.9, 6.55, 9.65], [-1.55, 4.38, 9.67], [-0.12, 8.4, 11.81], [0.58, 5.84, 11.72], [-1.76, 5.85, 11.73], [-2.71, 7.98, 11.72], [4.6, 5.08, 1.38], [3.39, 7.3, 1.37], [5.88, 7.3, 1.37], [7.13, 5.15, 1.38], [5.91, 4.38, 3.44], [4.65, 6.57, 3.44], [2.12, 6.58, 3.44], [3.37, 4.38, 3.45], [3.4, 5.84, 5.51], [2.14, 8.04, 5.53], [4.67, 8.03, 5.52], [5.94, 5.84, 5.51], [4.7, 5.12, 7.58], [3.42, 7.3, 7.58], [5.97, 7.3, 7.58], [7.23, 5.1, 7.57], [6.01, 4.38, 9.63], [4.7, 6.61, 9.6], [2.16, 6.52, 9.66], [3.49, 4.37, 9.67], [4.86, 8.11, 11.74], [5.94, 5.87, 11.6], [3.64, 5.87, 11.75], [2.27, 7.73, 11.77], [2.44, 1.46, 12.72]], "top_of_the_easiest_route_A": [[2.48, 4.38, 21.23], [2.49, 1.46, 21.23], [-0.05, 2.93, 21.23], [1.62, 0.02, 22.7], [4.19, 1.46, 22.7], [1.63, 2.9, 22.7], [-0.05, 8.76, 21.23], [-0.04, 5.84, 21.23], [-2.58, 7.31, 21.23], [-0.9, 4.4, 22.7], [1.66, 5.84, 22.7], [-0.9, 7.28, 22.7], [5.01, 8.76, 21.23], [5.01, 5.84, 21.23], [2.48, 7.31, 21.23], [4.15, 4.4, 22.7], [6.72, 5.84, 22.7], [4.15, 7.28, 22.7], [0.8, 1.46, 24.98], [-0.38, 3.5, 25.01], [2.15, 3.8, 25.01], [3.15, 1.46, 25.01], [-1.73, 5.84, 24.98], [-2.91, 7.88, 25.01], [-0.38, 8.18, 25.01], [0.62, 5.84, 25.01], [3.32, 5.84, 24.98], [2.14, 7.88, 25.01], [4.68, 8.18, 25.01], [5.68, 5.84, 25.01], [1.59, 0.01, 14.04], [4.13, 1.48, 13.92], [1.59, 2.94, 13.99], [2.45, 4.4, 15.45], [2.45, 1.48, 15.45], [-0.08, 2.93, 15.49], [1.61, 0.01, 16.91], [4.14, 1.47, 16.89], [1.61, 2.93, 16.9], [4.99, 0.01, 18.35], [2.47, 1.47, 18.35], [-0.06, 2.92, 18.36], [1.63, 0.0, 19.8], [4.16, 1.46, 19.8], [1.63, 2.92, 19.8], [-0.97, 4.38, 14.06], [1.56, 5.88, 13.93], [-0.93, 7.3, 14.05], [-0.08, 8.77, 15.5], [-0.08, 5.85, 15.49], [-2.61, 7.29, 15.47], [-0.92, 4.39, 16.91], [1.61, 5.84, 16.89], [-0.92, 7.3, 16.92], [2.46, 4.39, 18.35], [-0.06, 5.84, 18.36], [-2.6, 7.3, 18.35], [-0.9, 4.38, 19.8], [1.63, 5.84, 19.8], [-0.9, 7.3, 19.8], [4.18, 4.38, 14.02], [6.7, 5.86, 14.0], [4.11, 7.28, 14.02], [4.96, 8.76, 15.47], [4.99, 5.84, 15.48], [2.44, 7.3, 15.47], [4.14, 4.38, 16.9], [6.67, 5.85, 16.91], [4.14, 7.3, 16.9], [7.52, 4.39, 18.36], [4.99, 5.84, 18.36], [2.46, 7.3, 18.35], [4.16, 4.38, 19.8], [6.69, 5.84, 19.8], [4.16, 7.3, 19.8], [2.12, 0.68, 1.38], [0.92, 2.89, 1.37], [3.4, 2.9, 1.37], [4.66, 0.74, 1.38], [3.47, -0.04, 3.45], [2.22, 2.15, 3.45], [-0.32, 2.16, 3.44], [0.94, -0.04, 3.45], [1.01, 1.4, 5.5], [-0.25, 3.59, 5.52], [2.29, 3.6, 5.54], [3.55, 1.4, 5.53], [2.34, 0.65, 7.58], [1.08, 2.84, 7.57], [3.63, 2.85, 7.61], [4.87, 0.65, 7.64], [3.66, -0.07, 9.71], [2.39, 2.1, 9.6], [-0.11, 2.08, 9.62], [1.18, -0.1, 9.66], [3.06, 2.9, 11.76], [1.27, 1.34, 11.74], [-0.14, 3.31, 11.78], [-0.41, 5.05, 1.38], [-1.61, 7.27, 1.37], [0.87, 7.28, 1.37], [2.13, 5.12, 1.38], [0.95, 4.34, 3.45], [-0.32, 6.52, 3.45], [-2.84, 6.54, 3.46], [-1.59, 4.34, 3.46], [-1.52, 5.77, 5.54], [-2.77, 7.97, 5.53], [-0.26, 7.96, 5.52], [1.02, 5.77, 5.53], [-0.17, 5.03, 7.61], [-1.45, 7.2, 7.59], [1.08, 7.22, 7.6], [2.36, 5.03, 7.64], [1.15, 4.27, 9.69], [-0.11, 6.49, 9.67], [-2.66, 6.44, 9.78], [-1.35, 4.3, 9.7], [0.13, 7.98, 11.78], [-1.06, 5.76, 11.8], [-2.3, 7.86, 11.81], [4.65, 5.06, 1.38], [3.44, 7.27, 1.37], [5.93, 7.28, 1.37], [7.19, 5.13, 1.38], [6.0, 4.34, 3.44], [4.74, 6.52, 3.45], [2.21, 6.53, 3.45], [3.47, 4.34, 3.46], [3.54, 5.78, 5.53], [2.27, 7.97, 5.52], [4.8, 7.98, 5.53], [6.07, 5.78, 5.51], [4.88, 5.04, 7.6], [3.6, 7.24, 7.59], [6.14, 7.23, 7.58], [7.4, 5.03, 7.56], [6.22, 4.24, 9.61], [4.89, 6.53, 9.63], [2.4, 6.48, 9.69], [3.7, 4.27, 9.72], [5.04, 8.2, 11.79], [6.15, 5.69, 11.54], [3.8, 5.76, 11.76], [2.6, 7.9, 11.8], [1.59, 4.83, 12.18]]}, "notes_on_the_results": {"doubts": ["For F in place of Cu, with one Cu vacancy, at the interface: in this narrow cell it can travel through its periodic image, by a closed row of displaced atoms or by leaving a part of itself behind, which is no lone defect's route. Such forms, and the hops whose proposed paths do so, were set aside. ", "For F in place of Cu, with one Cu vacancy, at the interface: at its highest point in either direction the two sides have sheared by 0.4 Å, which one defect couldn't do to a wide interface, so that barrier may depend on the cell's width.", "For F as an interstitial, at the interface: its lowest form also has Cu of the clean cell over 0.7 Å from any site, as when the guest pushes an atom aside or takes its place, or the other material flexes."]}, "run_times": ["search for forms and paths on the learned potential PET-MAD, 24 runs (107 to 148 atoms): 1 to 1,065 s each on 8 vCPUs (AMD EPYC, AMD EPYC 9755, Intel Xeon).", "search for forms and paths on the learned potential PET-MAD, 4 runs (146 to 148 atoms): 18 to 2,029 s each on 16 vCPUs (AMD EPYC, Intel Xeon 6975P-C).", "force constants on the learned potential PET-MAD, from which DFT's optimiser starts, 15 runs (146 to 148 atoms): 50 to 280 s each on 8 vCPUs (AMD EPYC, AMD EPYC 9755, Intel Xeon).", "r²SCAN relaxations of forms, paths and saddles in the DFT code, 17 runs (146 to 148 atoms): 23 to 387 s each on one H100.", "r²SCAN single point, with a search for lower electronic states, in the DFT code, 20 runs (107 to 148 atoms): 37 to 83 s each on one H100.", "PBEsol stresses of the perfect crystal, for its lattice, in the DFT code (1 atoms): 4 s on 16 vCPUs (AMD EPYC).", "PBEsol single point, with a search for lower electronic states, in the DFT code, 13 runs (107 to 148 atoms): 23 to 37 s each on one H100.", "RPBE stresses of the perfect crystal, for its lattice, in the DFT code (1 atoms): 5 s on 16 vCPUs (AMD EPYC).", "RPBE single point, with a search for lower electronic states, in the DFT code, 13 runs (107 to 148 atoms): 25 to 46 s each on one H100.", "r²SCAN relaxations of forms, paths and saddles in the DFT code, 7 runs (107 to 109 atoms): 217 to 659 s each on 8 vCPUs (AMD EPYC 9755, Intel Xeon).", "r²SCAN single point, with a search for lower electronic states, in the DFT code (108 atoms): 474 s on 16 vCPUs (AMD EPYC).", "PBEsol single point, with a search for lower electronic states, in the DFT code (108 atoms): 281 s on 16 vCPUs (AMD EPYC).", "RPBE single point, with a search for lower electronic states, in the DFT code (108 atoms): 298 s on 16 vCPUs (AMD EPYC)."]}